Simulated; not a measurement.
{"formula": "Tl3Sr2BiO8", "space_group": "R3m", "property": "band gap", "method": {"name": "HSE06, without phonons or spin–orbit coupling, but for the values that name the coupling", "program": "dft", "known_error": "In our tests on 150 semiconductors to which it gave 1 to 4 eV, HSE06 missed the measured gap by 0.3 eV on average, and was up to about 1 eV too narrow in ionic ones."}, "notes": ["HSE06's band edges were sought on its k-mesh, at points where the ground state's bands lie at or near their edges, and where its own levels pointed to a narrower gap. So a place that symmetry doesn't fix is usually taken from those bands, and is only rough.", "The change that spin–orbit coupling makes to the gap is from HSE06 made self-consistent with it.", "In our tests on 16 gaps under 4 eV, HSE06 with the coupling was 0.2 eV narrower than measured on average, and it can be 1 eV narrower in an ionic crystal.", "Coordinates of k are in the reciprocal axes of the conventional cell."], "values": {"band_gap_eV": 2.36, "gap_type": "indirect", "valence_top_at": "near k = (0.18, 0.18, 1.5)", "conduction_bottom_at": "zone-boundary point k = (0, 0, 1.5)", "least_direct_gap_eV": 2.45, "least_direct_gap_at": "zone-boundary point k = (0, 0, 1.5)", "band_gap_with_spin_orbit_eV": 2.28, "least_direct_gap_with_spin_orbit_eV": 2.37}, "structure": {"cell": {"a": 6.846, "c": 17.721}, "sites": [["Tl", "9b", 0.1623, 0.8377, 0], ["Sr", "3a", 0, 0, 0.1669], ["Sr", "3a", 0, 0, 0.7882], ["Bi", "3a", 0, 0, 0.5433], ["O", "3a", 0, 0, 0.3872], ["O", "3a", 0, 0, 0.9294], ["O", "9b", 0.1676, 0.8324, 0.2575], ["O", "9b", 0.1827, 0.8173, 0.7376]], "relaxed_in": "r²SCAN", "starting_structure": "a calculated one from the Alexandria database"}, "ground_state": {"method": "r²SCAN", "program": "dft", "energy_above_hull_meV_per_atom": 89, "band_gap_eV": 1.74, "band_gap_with_spin_orbit_eV": 1.68, "magnetic_order": "none"}, "run_times": {"this_property": ["HSE06 single point with band energies, 2 runs (14 atoms, bands at 2 k-points): 32 s (16 k-points) and 57 s (50 k-points) on 16 vCPUs (Intel Xeon).", "HSE06+SOC single point with band energies (14 atoms, 16 k-points, bands at 2 k-points): 5.0 min on 16 vCPUs (Intel Xeon).", "Together these used 1.7 vCPU-hours."]}}